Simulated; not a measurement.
{"material": "amorphous SiO₂/largely crystalline HfO₂ with an oxide layer of 50% Tm and 50% Zr", "family": "dipole layers between amorphous silica and largely crystalline hafnia", "design": {"dopant": "Tm", "codopant": "Zr", "share": 50}, "added_cations_1e14_per_cm2": {"Tm": 3.63, "Zr": 3.63}, "method": "Learned potentials made this structure. NEP89 quenched the two films, and PET-MAD relaxed them, and then, with every mass set to 25 u, melted the middle of the stack at 5000 K, held it at 3200 K for 4.5 ps, cooled it to 1400 K in 9 ps and then to 100 K, and relaxed it. r²SCAN in our DFT code at 500 eV (PAW, Γ point, dipole correction) then relaxed it for up to 12 steps, towards 0.12 eV/Å. Atoms tagged 0 stayed where the potentials put them, and those tagged 2 moved as one body. The undoped stacks' and crystalline oxides' values were calculated beforehand in our DFT code, with the same PAW files. A threshold shift is the vacuum step of a blank, which is the same stack with a layer of HfO₂, less this stack's. The learned potential is poor for open 4f shells, so it melted Lu in place of Tm, and only the DFT relaxation tells the two apart. There Tm is trivalent, with its 4f electrons held in the core, so their levels are left out of the gap.", "check_against_measurements": "This method missed its check: for six elements, differences between mean shifts were 0.32 V off, where 0.25 was allowed and predicting no change gives 0.44. That supports a large change's direction, and not its size. The other quantities are unchecked. No measured shift was compared for Tm. No measured shift was compared for Zr.", "limits": "There is no silicon channel, gate metal or fixed charge, and the layer was put at the interface by hand. The potentials have no explicit long-range electrostatics. PET-MAD's energies favour large dipoles more than r²SCAN's do, so it probably exaggerates differences between layers. The slab's free faces can set its gap. The melt's height is fixed by an assumed volume for each oxide, which the added thickness mostly repeats.", "note": "This is one small glass. Its step scatters from glass to glass by 0.6 to 1.2 V, depending on the layer, so only the mean of many is a prediction. A state's shares are as our DFT code divides it among the atoms, and another division would give other shares.", "caution": "Some of these results are doubtful; see the notes after them.", "zero_of_the_shifts": "The blank only adds HfO₂ to HfO₂, which should shift nothing, yet its vacuum step lies 0.26 ± 0.05 V from that of the stack with no layer, for an unknown cause. So the zero of these shifts is unsure by about that much, and those from the blank were mostly more negative than the measured ones. This layer's mean shift is negative from the blank and positive from the stack with no layer, so the calculation doesn't show which way it moves a threshold.", "threshold_shift_of_all_cells_V": {"mean": -0.135, "standard_error": 0.071, "cells": 128, "mean_from_the_stack_with_no_layer": 0.13}, "r2SCAN": {"vacuum_step_hafnia_less_silica_eV": -2.9, "slab_gap_eV": 2.974, "highest_filled_state_shares": {"O": 0.94, "Si": 0.04, "Hf": 0.0, "Tm": 0.01, "Zr": 0.0}, "lowest_empty_state_shares": {"O": 0.4, "Si": 0.0, "Hf": 0.6, "Tm": 0.0, "Zr": 0.0}, "threshold_shift_V": 1.924, "largest_force_left_eV_per_angstrom": 0.096, "dopants": {"Tm": {"effective_coordination_number": 5.03, "oxygen_bond_angstrom": 2.192, "share_of_its_oxygens_on_Si": 0.39, "share_of_its_oxygens_on_Hf": 0.44}, "Zr": {"effective_coordination_number": 4.76, "oxygen_bond_angstrom": 2.044, "share_of_its_oxygens_on_Si": 0.29, "share_of_its_oxygens_on_Hf": 0.35}}, "Si_O_Si_bridges": 42, "oxygens_on_one_Si": 12, "O_O_bonds": 0}, "structure_from_the_learned_potentials": {"cell_angstrom": [10.5, 10.5, 29.0], "elements": "O O O O O O Si O Si Si Si O O O O O Si Si Si O O O O O O Si Si Si O O O Si O O O O Si O O O O Si O O O O Si Si O O Si Si O O Si O O O O O Si Si Si Si O O O Si O O O Si O O Hf O O Hf O Hf O O O Hf O Hf O O O O Hf O Hf Hf Hf Hf O O O O O O Hf O O O Hf O Hf O O O O Hf O O Hf Hf O O O Hf O O Hf O Hf O O O Hf Hf O O O Hf Hf O O O O Hf O O O Tm O O Zr Zr O O O O O O O Tm Tm Zr O Tm O O O Zr", "tags": "1011100110110100010100100110001000010111100100001000111100111110010101012111221222212211122121112112112221111211222212122112211221112212211122211111111111111111111111", "positions_angstrom": [[8.257, 2.652, 9.825], [5.072, 6.774, 6.393], [4.439, 7.304, 9.526], [9.838, 4.775, 9.722], [9.815, 9.369, 11.755], [7.881, 7.636, 6.056], [1.552, 8.604, 6.398], [5.7, 9.317, 10.348], [4.023, 5.755, 9.706], [4.148, 9.952, 6.231], [5.213, 5.141, 14.524], [2.874, 5.739, 10.896], [2.979, 3.093, 6.3], [8.95, 6.486, 14.515], [3.766, 5.393, 8.123], [9.77, 1.144, 8.488], [4.413, 2.364, 6.532], [5.643, 9.37, 11.992], [8.202, 1.289, 8.892], [5.202, 4.876, 10.379], [1.189, 4.68, 7.882], [5.832, 3.13, 6.224], [4.625, 0.061, 12.483], [2.469, 7.542, 7.263], [9.342, 5.638, 5.335], [1.47, 6.556, 11.079], [3.312, 0.772, 11.846], [9.357, 4.074, 5.782], [6.7, 7.83, 8.248], [0.802, 9.751, 7.262], [1.752, 8.072, 11.708], [0.252, 5.694, 8.743], [4.373, 0.968, 5.684], [9.897, 6.681, 7.743], [2.63, 5.498, 5.8], [6.71, 6.921, 10.788], [3.447, 0.871, 8.685], [9.834, 3.544, 12.13], [0.842, 9.797, 9.78], [7.675, 4.624, 11.365], [9.048, 3.75, 14.833], [7.42, 2.819, 6.504], [1.883, 1.278, 8.502], [0.5, 3.545, 18.571], [0.444, 3.66, 5.694], [4.423, 2.023, 8.12], [1.805, 4.212, 6.425], [0.62, 0.262, 8.501], [7.2, 9.628, 12.377], [3.784, 10.035, 7.824], [9.432, 7.019, 6.203], [6.34, 7.835, 6.67], [3.126, 2.135, 12.657], [1.016, 6.821, 9.576], [5.944, 7.866, 9.7], [1.22, 5.026, 20.365], [8.34, 2.939, 5.096], [7.462, 1.465, 7.437], [4.972, 8.061, 12.6], [3.639, 0.815, 10.274], [6.328, 5.456, 11.437], [0.875, 9.461, 11.342], [0.029, 4.969, 19.243], [3.541, 6.37, 6.848], [8.438, 3.956, 7.18], [8.004, 0.088, 9.998], [2.795, 9.296, 5.526], [8.969, 3.825, 10.772], [5.598, 9.187, 6.106], [1.872, 10.498, 12.097], [0.24, 7.899, 5.659], [8.453, 10.347, 11.607], [7.786, 3.192, 21.886], [0.527, 6.315, 18.419], [10.112, 1.58, 18.67], [3.6, 1.5, 20.086], [7.786, 10.193, 21.887], [3.948, 1.439, 22.383], [6.497, 9.582, 18.034], [1.282, 6.688, 23.479], [7.83, 1.441, 23.844], [10.314, 6.69, 22.085], [10.314, 3.189, 22.087], [2.29, 3.181, 19.838], [2.577, 4.938, 23.855], [1.283, 3.188, 23.479], [8.507, 6.756, 17.951], [3.403, 6.72, 18.229], [6.298, 1.294, 19.552], [7.83, 4.94, 23.842], [6.537, 3.187, 23.473], [3.605, 8.456, 20.246], [9.2, 4.939, 22.371], [4.718, 1.623, 17.863], [2.099, 10.32, 16.209], [4.947, 8.424, 18.669], [0.136, 1.438, 23.899], [9.093, 4.996, 20.03], [6.306, 8.392, 20.174], [5.39, 1.437, 23.904], [8.539, 2.811, 18.049], [6.615, 8.558, 15.385], [1.283, 10.187, 23.479], [0.136, 4.939, 23.901], [2.536, 6.692, 21.897], [3.712, 4.936, 20.268], [4.859, 4.973, 18.638], [8.814, 1.476, 20.269], [2.282, 10.348, 19.712], [10.312, 10.188, 22.088], [6.495, 5.185, 15.577], [3.723, 10.083, 18.161], [5.061, 10.188, 22.092], [6.537, 6.687, 23.472], [2.577, 1.441, 23.856], [5.39, 8.437, 23.904], [9.947, 8.306, 18.129], [9.2, 1.438, 22.372], [9.045, 10.314, 18.335], [2.535, 3.193, 21.896], [7.787, 6.692, 21.886], [2.147, 6.894, 19.851], [1.096, 8.616, 19.68], [2.578, 8.44, 23.853], [3.949, 8.438, 22.382], [8.88, 8.341, 20.094], [7.492, 6.698, 19.712], [5.39, 4.938, 23.904], [7.829, 8.44, 23.841], [1.093, 8.585, 16.982], [7.543, 10.122, 19.759], [7.344, 3.013, 19.663], [0.136, 8.437, 23.901], [5.061, 3.188, 22.092], [3.473, 3.395, 18.193], [6.537, 10.187, 23.474], [9.2, 8.438, 22.371], [1.35, 6.38, 14.543], [6.151, 1.26, 16.54], [8.959, 8.669, 16.409], [5.061, 6.687, 22.09], [3.948, 4.938, 22.383], [2.535, 10.194, 21.897], [1.216, 0.524, 17.968], [6.456, 4.892, 19.974], [9.923, 2.03, 13.907], [8.824, 1.146, 12.404], [8.566, 1.154, 15.465], [10.336, 5.16, 13.803], [7.503, 10.13, 16.225], [1.26, 0.941, 14.849], [5.727, 5.373, 12.965], [2.986, 8.785, 15.24], [5.937, 6.692, 18.221], [3.434, 1.412, 16.257], [4.111, 6.279, 14.936], [1.034, 1.518, 20.176], [2.259, 6.973, 16.25], [7.524, 3.02, 16.1], [2.796, 2.569, 14.546], [0.432, 5.902, 12.039], [3.225, 7.628, 13.509], [1.186, 3.622, 14.379], [4.486, 3.704, 14.74], [5.98, 3.387, 18.019], [7.729, 6.988, 15.867]]}, "structure_after_r2SCAN": {"cell_angstrom": [10.5, 10.5, 29.0], "elements": "O O O O O O Si O Si Si Si O O O O O Si Si Si O O O O O O Si Si Si O O O Si O O O O Si O O O O Si O O O O Si Si O O Si Si O O Si O O O O O Si Si Si Si O O O Si O O O Si O O Hf O O Hf O Hf O O O Hf O Hf O O O O Hf O Hf Hf Hf Hf O O O O O O Hf O O O Hf O Hf O O O O Hf O O Hf Hf O O O Hf O O Hf O Hf O O O Hf Hf O O O Hf Hf O O O O Hf O O O Tm O O Zr Zr O O O O O O O Tm Tm Zr O Tm O O O Zr", "tags": "1011100110110100010100100110001000010111100100001000111100111110010101012111221222212211122121112112112221111211222212122112211221112212211122211111111111111111111111", "positions_angstrom": [[8.24, 2.654, 9.808], [5.072, 6.774, 6.393], [4.463, 7.311, 9.565], [9.793, 4.794, 9.662], [9.834, 9.344, 11.761], [7.881, 7.636, 6.056], [1.552, 8.604, 6.398], [5.767, 9.326, 10.346], [4.042, 5.759, 9.696], [4.148, 9.952, 6.231], [5.242, 5.285, 14.408], [2.9, 5.765, 10.916], [2.979, 3.093, 6.3], [9.002, 6.692, 14.346], [3.766, 5.393, 8.123], [9.77, 1.144, 8.488], [4.413, 2.364, 6.532], [5.711, 9.395, 11.979], [8.202, 1.289, 8.892], [5.237, 4.875, 10.333], [1.189, 4.68, 7.882], [5.832, 3.13, 6.224], [4.594, 0.0, 12.502], [2.469, 7.542, 7.263], [9.342, 5.638, 5.335], [1.502, 6.61, 10.996], [3.338, 0.772, 11.807], [9.357, 4.074, 5.782], [6.7, 7.83, 8.248], [0.802, 9.751, 7.262], [1.805, 8.12, 11.615], [0.252, 5.694, 8.743], [4.373, 0.968, 5.684], [9.897, 6.681, 7.743], [2.63, 5.498, 5.8], [6.801, 6.904, 10.718], [3.447, 0.871, 8.685], [9.95, 3.586, 12.0], [0.829, 9.804, 9.776], [7.705, 4.586, 11.386], [9.132, 3.956, 14.617], [7.42, 2.819, 6.504], [1.883, 1.278, 8.502], [0.56, 3.891, 18.201], [0.444, 3.66, 5.694], [4.423, 2.023, 8.12], [1.805, 4.212, 6.425], [0.62, 0.262, 8.501], [7.237, 9.766, 12.399], [3.784, 10.035, 7.824], [9.432, 7.019, 6.203], [6.34, 7.835, 6.67], [3.216, 2.214, 12.483], [1.104, 6.826, 9.481], [5.977, 7.868, 9.696], [1.266, 5.38, 20.005], [8.34, 2.939, 5.096], [7.462, 1.465, 7.437], [5.144, 8.031, 12.55], [3.69, 0.737, 10.253], [6.381, 5.46, 11.36], [0.885, 9.49, 11.327], [0.092, 5.315, 18.865], [3.541, 6.37, 6.848], [8.438, 3.956, 7.18], [8.025, 0.063, 9.969], [2.795, 9.296, 5.526], [8.986, 3.826, 10.712], [5.598, 9.187, 6.106], [1.881, 10.537, 12.078], [0.24, 7.899, 5.659], [8.511, 10.368, 11.556], [7.834, 3.556, 21.499], [0.626, 6.634, 18.015], [10.162, 1.913, 18.296], [3.65, 1.858, 19.69], [7.834, 10.557, 21.5], [3.996, 1.802, 21.996], [6.556, 9.902, 17.674], [1.33, 7.051, 23.091], [7.878, 1.804, 23.456], [10.362, 7.053, 21.697], [10.362, 3.553, 21.699], [2.343, 3.542, 19.448], [2.625, 5.302, 23.467], [1.331, 3.551, 23.092], [8.593, 7.066, 17.638], [3.484, 7.069, 17.906], [6.35, 1.623, 19.219], [7.878, 5.304, 23.454], [6.585, 3.551, 23.086], [3.653, 8.799, 19.884], [9.248, 5.302, 21.984], [4.756, 1.957, 17.553], [2.207, 10.52, 15.936], [4.996, 8.749, 18.29], [0.184, 1.802, 23.512], [9.163, 5.346, 19.664], [6.334, 8.738, 19.812], [5.438, 1.801, 23.517], [8.588, 3.147, 17.694], [6.543, 8.744, 15.077], [1.331, 10.551, 23.092], [0.184, 5.303, 23.513], [2.584, 7.055, 21.51], [3.779, 5.275, 19.88], [4.933, 5.313, 18.244], [8.871, 1.851, 19.9], [2.309, 10.684, 19.346], [10.36, 10.551, 21.701], [6.534, 5.432, 15.434], [3.752, 10.385, 17.822], [5.109, 10.552, 21.704], [6.585, 7.05, 23.085], [2.625, 1.805, 23.468], [5.438, 8.8, 23.517], [9.95, 8.678, 17.768], [9.248, 1.802, 21.984], [9.129, 10.641, 18.043], [2.583, 3.556, 21.509], [7.835, 7.056, 21.499], [2.202, 7.247, 19.488], [1.14, 8.952, 19.323], [2.626, 8.804, 23.466], [3.997, 8.801, 21.994], [8.917, 8.683, 19.748], [7.53, 7.048, 19.354], [5.438, 5.301, 23.517], [7.877, 8.803, 23.454], [1.064, 8.884, 16.628], [7.58, 10.466, 19.381], [7.399, 3.352, 19.296], [0.184, 8.8, 23.514], [5.109, 3.552, 21.704], [3.51, 3.76, 17.804], [6.585, 10.55, 23.086], [9.248, 8.802, 21.984], [1.398, 6.609, 14.254], [6.158, 1.533, 16.223], [8.892, 9.01, 16.093], [5.109, 7.051, 21.702], [3.996, 5.301, 21.996], [2.583, 10.558, 21.51], [1.255, 0.813, 17.624], [6.508, 5.242, 19.599], [10.039, 2.189, 13.709], [8.961, 1.192, 12.257], [8.585, 1.4, 15.184], [10.371, 5.348, 13.631], [7.41, 10.4, 15.78], [1.377, 1.143, 14.589], [5.752, 5.452, 12.869], [3.083, 8.924, 15.078], [6.018, 7.034, 17.838], [3.477, 1.663, 16.002], [4.081, 6.347, 14.827], [1.086, 1.874, 19.802], [2.182, 7.158, 16.044], [7.515, 3.278, 15.768], [2.883, 2.784, 14.334], [0.314, 6.041, 11.833], [3.302, 7.755, 13.341], [1.292, 3.858, 14.215], [4.666, 3.79, 14.646], [6.023, 3.68, 17.7], [7.73, 7.252, 15.623]]}, "notes_on_the_results": {"known_limit": "Where our DFT code holds a lanthanide's 4f shell in the core, it uses pslibrary's PAW files with an added f projector. That projector was set by agreement with VASP, so a repeat in VASP isn't wholly independent. "}, "run_times": ["melt and quench of 2 cells with the learned potential PET-MAD, 64 runs (166 atoms): 2,627 to 6,850 s each on 4 vCPUs (AMD EPYC, Intel Xeon).", "r²SCAN relaxation in our DFT code, 128 runs (166 atoms): 137 to 1,995 s each on 16 vCPUs (AMD EPYC, Intel Xeon).", "HSE06 single point in our DFT code, 4 runs (166 atoms): 693 to 1,357 s each on 16 vCPUs (AMD EPYC, Intel Xeon)."]}